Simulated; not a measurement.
{"material": "amorphous B₀.₉Hf₀.₁O₁.₅₅ on Si", "family": "amorphous insulators on silicon, germanium and other cubic channels", "design": {"channel": "Si", "host": "B", "guest": "Hf", "share": 0.1, "nitrogen": 0}, "what": "one periodic stack of amorphous B₀.₉Hf₀.₁O₁.₅₅ and Si(001), with two interfaces", "formula": "Hf5B50O101Si88", "method": "A stack is periodic, with two abrupt interfaces on Si(001), and has no native oxide, interlayer, hydrogen or fixed charge. The insulator has just enough extra anions to take the electrons of the faces' cut bonds. The insulator was melted and quenched between the faces by the learned potential PET-MAD, with every mass set to 25 u, under restraints that keep the channel whole, its back bonds free of anions, the anions apart and the film unpolarised. Then r²SCAN relaxed it for up to about eight steps at one k-point, with the channel's inner planes held, and lined up the two sides by the potentials at their atoms. The insulator's edges are medians over 6 cells of the glass alone, which PET-MAD quenched and r²SCAN relaxed. They are from PBE0 with 1/ε∞ of exact exchange, in one snapshot of PET-MAD's zero-point and 300 K vibrations. The channel's edges are HSE06's at r²SCAN's lattice, with the valence edge raised as spin–orbit coupling raises r²SCAN's. The code is our DFT code, but for the channel's lattice and spin–orbit shift and the glass's ε∞, which are VASP's.", "check_against_measurements": {"summary": "This method failed its check, against internal photoemission from one group on 12 channels and photoemission from seven groups on silicon. Between channels, a change in the insulator's conduction edge over the channel's valence edge was 0.68 eV off (root mean square), where 0.5 was allowed and predicting no change gives 0.70. A change of insulator was 0.69 eV off for electrons, against 0.64, and 0.87 for holes, against 0.92. Without silica, both were about twice as far off as predicting no change. Against internal photoemission, the conduction edges of insulators other than silica lay 0.5 eV too low on silicon, on average, and 0.5 eV too high on germanium. Barriers for holes were 0.7 eV too high on average, and Al₂O₃'s and HfO₂'s on silicon 0.9 to 2.3 eV too high. Nine of the alloy channels weren't compared, SiGe among them. The channel's gap, which the barrier for electrons subtracts, is unchecked, as are the density, the permittivity and the bonds.", "properties": {}}, "caveats": ["The potential feels no long-range field, and it sets where the ions near the interface end up, and so the interface's dipole. Melting eight pairs again in r²SCAN moved their mean barriers by up to 0.7 eV, and the standard errors leave that out.", "A stack has a gap if r²SCAN gives it over 0.3 eV at its one k-point. The others are averaged in, and the mean is unsound if they are the majority.", "By our own rule, a cell is partly crystallised if its cations' strongest Bragg peak is over half a perfect crystal's. Glassy ones have 0.15 to 0.4 of it, and some lie between.", "The hybrid's gaps of these glasses can miss those of real films by about 2 eV either way. Silica's is 9.9 eV against a measured 8.9 (Afanas'ev and Stesmans, 2000)."], "this_stack": {"electron_barrier_ev": 1.993, "hole_barrier_ev": 6.36, "r2scan_gap_at_one_k_point_ev": 1.312}, "mean_of_all_stacks": {"electron_barrier_ev": 2.828, "hole_barrier_ev": 5.524, "percent_with_a_gap": 100.0}, "partly_crystallised": false, "strongest_bragg_peak_of_the_cations": 0.212, "mean_atom_of_the_channel_faces": {"bonds_to_insulator_anions": 2.0, "bonds_to_insulator_cations": 0.0, "bonds_along_the_face": 0.0, "share_with_under_four_bonds": 0.0}, "largest_force_left_ev_angstrom": 0.141, "quench_ps": 13.8, "structure_from_learned_potential": {"lattice_angstrom": [[10.88, 0.0, 0.0], [0.0, 10.88, 0.0], [0.0, 0.0, 35.144]], "sites_fractional": [["Si", 0.0284, 0.0244, 0.3857], ["Si", 0.2352, 0.2249, 0.3844], ["Si", 0.0391, 0.5243, 0.3916], ["Si", 0.237, 0.7386, 0.3819], ["Si", 0.5139, 0.0133, 0.3829], ["Si", 0.7177, 0.2227, 0.3863], ["Si", 0.5238, 0.515, 0.384], ["Si", 0.7203, 0.7271, 0.3908], ["Si", 0.1264, 0.3755, 0.3495], ["Si", 0.3754, 0.123, 0.3453], ["Si", 0.1262, 0.8801, 0.346], ["Si", 0.3784, 0.6226, 0.347], ["Si", 0.6288, 0.3725, 0.3467], ["Si", 0.875, 0.1259, 0.35], ["Si", 0.6271, 0.8693, 0.3482], ["Si", 0.8754, 0.6207, 0.355], ["Si", 0.9976, 0.2525, 0.3106], ["Si", 0.2508, 1.0, 0.3076], ["Si", 0.9949, 0.748, 0.3116], ["Si", 0.2507, 0.4976, 0.3095], ["Si", 0.4995, 0.2522, 0.3086], ["Si", 0.7531, 0.9983, 0.3104], ["Si", 0.4999, 0.7505, 0.309], ["Si", 0.7563, 0.5011, 0.311], ["Si", 0.125, 0.125, 0.2709], ["Si", 0.375, 0.375, 0.2709], ["Si", 0.125, 0.625, 0.2709], ["Si", 0.375, 0.875, 0.2709], ["Si", 0.625, 0.125, 0.2709], ["Si", 0.875, 0.375, 0.2709], ["Si", 0.625, 0.625, 0.2709], ["Si", 0.875, 0.875, 0.2709], ["Si", 0.0, 0.0, 0.2322], ["Si", 0.25, 0.25, 0.2322], ["Si", 0.0, 0.5, 0.2322], ["Si", 0.25, 0.75, 0.2322], ["Si", 0.5, 0.0, 0.2322], ["Si", 0.75, 0.25, 0.2322], ["Si", 0.5, 0.5, 0.2322], ["Si", 0.75, 0.75, 0.2322], ["Si", 0.125, 0.375, 0.1935], ["Si", 0.375, 0.125, 0.1935], ["Si", 0.125, 0.875, 0.1935], ["Si", 0.375, 0.625, 0.1935], ["Si", 0.625, 0.375, 0.1935], ["Si", 0.875, 0.125, 0.1935], ["Si", 0.625, 0.875, 0.1935], ["Si", 0.875, 0.625, 0.1935], ["Si", 0.0, 0.25, 0.1548], ["Si", 0.25, 0.0, 0.1548], ["Si", 0.0, 0.75, 0.1548], ["Si", 0.25, 0.5, 0.1548], ["Si", 0.5, 0.25, 0.1548], ["Si", 0.75, 0.0, 0.1548], ["Si", 0.5, 0.75, 0.1548], ["Si", 0.75, 0.5, 0.1548], ["Si", 0.125, 0.125, 0.1161], ["Si", 0.375, 0.375, 0.1161], ["Si", 0.125, 0.625, 0.1161], ["Si", 0.375, 0.875, 0.1161], ["Si", 0.625, 0.125, 0.1161], ["Si", 0.875, 0.375, 0.1161], ["Si", 0.625, 0.625, 0.1161], ["Si", 0.875, 0.875, 0.1161], ["Si", 0.0026, 0.0006, 0.0755], ["Si", 0.2506, 0.2468, 0.0765], ["Si", 0.9992, 0.5005, 0.0774], ["Si", 0.248, 0.7528, 0.0764], ["Si", 0.4998, 0.9999, 0.0795], ["Si", 0.7475, 0.2539, 0.0779], ["Si", 0.503, 0.4981, 0.0767], ["Si", 0.7516, 0.7487, 0.0772], ["Si", 0.1192, 0.3685, 0.0392], ["Si", 0.3829, 0.1224, 0.0393], ["Si", 0.1274, 0.8794, 0.034], ["Si", 0.3802, 0.6266, 0.0398], ["Si", 0.6276, 0.3765, 0.0363], ["Si", 0.8739, 0.1313, 0.0402], ["Si", 0.6229, 0.8757, 0.042], ["Si", 0.8779, 0.6287, 0.0375], ["Si", 0.9688, 0.2735, 0.9985], ["Si", 0.2873, 0.9783, 0.999], ["Si", 0.0252, 0.7258, 0.9966], ["Si", 0.2325, 0.5151, 0.0065], ["Si", 0.5298, 0.2206, 1.0], ["Si", 0.7349, 0.0145, 0.0054], ["Si", 0.4887, 0.769, 0.0012], ["Si", 0.7711, 0.4884, 0.9988], ["B", 0.6552, 0.8072, 0.7086], ["O", 0.932, 0.6575, 0.5817], ["O", 0.4641, 0.4339, 0.4183], ["B", 0.1889, 0.4771, 0.6086], ["O", 0.3503, 0.3559, 0.6963], ["O", 0.2151, 0.5928, 0.6254], ["O", 0.2713, 0.4367, 0.5833], ["B", 0.6841, 0.6633, 0.5637], ["O", 0.6813, 0.5351, 0.7606], ["O", 0.8718, 0.3829, 0.9859], ["O", 0.6306, 0.9096, 0.6877], ["B", 0.4603, 0.1549, 0.5243], ["O", 0.3084, 0.5663, 0.7965], ["Hf", 0.3271, 0.687, 0.7299], ["O", 0.7883, 0.2127, 0.6238], ["B", 0.6752, 0.6761, 0.9505], ["O", 0.6927, 0.9981, 0.8891], ["B", 0.0387, 0.6474, 0.9217], ["B", 0.8526, 0.32, 0.7086], ["O", 0.5625, 0.6716, 0.5563], ["B", 0.0744, 0.2486, 0.7168], ["B", 0.197, 0.5732, 0.8163], ["O", 0.5904, 0.9257, 0.8033], ["B", 0.2446, 0.4148, 0.7075], ["B", 0.8815, 0.5701, 0.557], ["Hf", 0.2957, 0.384, 0.5304], ["O", 0.351, 0.7024, 0.5601], ["Hf", 0.8232, 0.9128, 0.9164], ["O", 0.5604, 0.7081, 0.9657], ["O", 0.3576, 0.92, 0.5656], ["O", 0.8746, 0.8916, 0.4785], ["O", 0.7038, 0.7031, 0.6942], ["O", 0.256, 0.0807, 0.6014], ["B", 0.7365, 0.3304, 0.6307], ["O", 0.024, 0.164, 0.4973], ["O", 0.0602, 0.9713, 0.5893], ["Hf", 0.9508, 0.3372, 0.5893], ["O", 0.7346, 0.7484, 0.9266], ["B", 0.3499, 0.8949, 0.4368], ["O", 0.1316, 0.6225, 0.9999], ["O", 0.7212, 0.561, 0.9616], ["B", 0.9227, 0.2241, 0.5122], ["B", 0.4672, 0.1907, 0.9261], ["O", 0.9076, 0.6808, 0.8258], ["O", 0.6451, 0.8169, 0.748], ["O", 0.6151, 0.1165, 0.396], ["O", 0.5764, 0.1689, 0.909], ["B", 0.3945, 0.8282, 0.6498], ["B", 0.2018, 0.7097, 0.6317], ["O", 0.7631, 0.2838, 0.4259], ["O", 0.1522, 0.7565, 0.7353], ["O", 0.978, 0.6339, 0.8881], ["B", 0.2708, 0.4408, 0.8636], ["O", 0.0928, 0.9109, 0.4763], ["B", 0.6051, 0.0807, 0.8822], ["O", 0.4176, 0.2606, 0.5095], ["O", 0.422, 0.1271, 0.5614], ["O", 0.6477, 0.0465, 0.6357], ["B", 0.991, 0.746, 0.6598], ["O", 0.1696, 0.439, 0.4921], ["O", 0.7401, 0.2632, 0.7083], ["B", 0.5905, 0.9505, 0.6535], ["B", 0.9306, 0.7198, 0.8638], ["O", 0.9505, 0.243, 0.7116], ["O", 0.637, 0.3435, 0.654], ["O", 0.6199, 0.6182, 0.4005], ["B", 0.3452, 0.4018, 0.4255], ["O", 0.8624, 0.4453, 0.7059], ["B", 0.0401, 0.7187, 0.7308], ["B", 0.5584, 0.8665, 0.7708], ["B", 0.9802, 0.9243, 0.4602], ["O", 0.485, 0.6132, 0.7438], ["O", 0.9118, 0.8357, 0.8726], ["O", 0.5388, 0.0838, 0.8487], ["O", 0.8522, 0.2882, 0.4864], ["O", 0.1275, 0.1379, 0.7252], ["O", 0.466, 0.257, 0.9597], ["O", 0.0437, 0.4777, 0.4362], ["O", 0.1086, 0.7711, 0.6484], ["O", 0.3068, 0.2816, 0.4214], ["O", 0.1354, 0.1224, 0.3994], ["B", 0.2503, 0.115, 0.9275], ["O", 0.9997, 0.7307, 0.9497], ["B", 0.3632, 0.9666, 0.7709], ["O", 0.0211, 0.213, 0.9602], ["O", 0.7634, 0.5899, 0.5435], ["O", 0.1635, 0.2473, 0.5434], ["O", 0.8902, 0.7633, 0.6387], ["O", 0.4204, 0.5258, 0.5273], ["O", 0.3475, 0.143, 0.7161], ["B", 0.3427, 0.807, 0.5791], ["O", 0.3718, 0.414, 0.8418], ["O", 0.851, 0.0119, 0.6128], ["O", 0.1441, 0.1449, 0.9101], ["B", 0.7628, 0.8706, 0.4611], ["O", 0.2432, 0.0472, 0.9607], ["O", 0.1415, 0.5776, 0.926], ["O", 0.2063, 0.059, 0.513], ["O", 0.5049, 0.4631, 0.7922], ["O", 0.257, 0.9901, 0.7524], ["O", 0.2502, 0.5387, 0.7113], ["O", 0.9491, 0.0497, 0.9199], ["O", 0.0379, 0.1507, 0.6139], ["Hf", 0.8051, 0.5986, 0.7268], ["O", 0.9675, 0.9642, 0.4232], ["B", 0.1547, 0.4679, 0.4558], ["O", 0.4826, 0.9067, 0.6375], ["O", 0.7156, 0.1281, 0.471], ["B", 0.4061, 0.2473, 0.7045], ["B", 0.9672, 0.043, 0.6047], ["B", 0.7743, 0.2346, 0.462], ["B", 0.6352, 0.0438, 0.4849], ["B", 0.1995, 0.9686, 0.4862], ["O", 0.2951, 0.7954, 0.4206], ["O", 0.5301, 0.2367, 0.7034], ["B", 0.2256, 0.4866, 0.9305], ["O", 0.2745, 0.4606, 0.9652], ["O", 0.9454, 0.4675, 0.5502], ["O", 0.8028, 0.9376, 0.9733], ["O", 0.3605, 0.145, 0.9114], ["O", 0.431, 0.8602, 0.7609], ["B", 0.1348, 0.0709, 0.6001], ["O", 0.759, 0.792, 0.4304], ["B", 0.8511, 0.7207, 0.6039], ["O", 0.0862, 0.4165, 0.6187], ["O", 0.1231, 0.6482, 0.3922], ["O", 0.5374, 0.0719, 0.5069], ["O", 0.3057, 0.7946, 0.6204], ["B", 0.6342, 0.2843, 0.6886], ["O", 0.3773, 0.7765, 0.6835], ["O", 0.6575, 0.9223, 0.475], ["O", 0.1352, 0.3581, 0.7152], ["O", 0.1162, 0.6578, 0.8038], ["B", 0.5144, 0.0161, 0.8182], ["O", 0.957, 0.6745, 0.7601], ["O", 0.8973, 0.2165, 0.5495], ["B", 0.1298, 0.1592, 0.5187], ["O", 0.634, 0.1164, 0.9899], ["B", 0.2427, 0.096, 0.7313], ["O", 0.2625, 0.4901, 0.4342], ["B", 0.5568, 0.5384, 0.7648], ["B", 0.993, 0.6696, 0.7994], ["B", 0.3462, 0.0422, 0.5757], ["O", 0.9691, 0.7097, 0.6976], ["B", 0.0329, 0.1314, 0.9298], ["O", 0.1733, 0.5005, 0.8466], ["B", 0.448, 0.6267, 0.5466], ["O", 0.4068, 0.0415, 0.7985], ["B", 0.3966, 0.4794, 0.8098], ["O", 0.7304, 0.7341, 0.5937], ["O", 0.3105, 0.9387, 0.4707], ["B", 0.7596, 0.0899, 0.6253], ["O", 0.2735, 0.4191, 0.9011], ["O", 0.8023, 0.4186, 0.6141], ["O", 0.4458, 0.9541, 0.4196], ["O", 0.3853, 0.8696, 0.9865]]}, "structure_after_r2scan": {"lattice_angstrom": [[10.88, 0.0, 0.0], [0.0, 10.88, 0.0], [0.0, 0.0, 35.144]], "sites_fractional": [["Si", 0.0268, 0.0279, 0.3849], ["Si", 0.235, 0.2244, 0.3838], ["Si", 0.0419, 0.5263, 0.3912], ["Si", 0.2365, 0.7408, 0.3825], ["Si", 0.5139, 0.0138, 0.3813], ["Si", 0.7191, 0.2242, 0.3848], ["Si", 0.523, 0.517, 0.3837], ["Si", 0.7214, 0.7235, 0.3891], ["Si", 0.1284, 0.3775, 0.3495], ["Si", 0.3728, 0.1216, 0.3448], ["Si", 0.1246, 0.8802, 0.3465], ["Si", 0.3767, 0.6245, 0.3475], ["Si", 0.6287, 0.3758, 0.3466], ["Si", 0.8759, 0.1287, 0.3491], ["Si", 0.6281, 0.8687, 0.3481], ["Si", 0.8771, 0.6197, 0.3545], ["Si", 0.9998, 0.2542, 0.3101], ["Si", 0.2491, 0.9985, 0.3073], ["Si", 0.9955, 0.7477, 0.3113], ["Si", 0.2519, 0.4989, 0.3092], ["Si", 0.4996, 0.252, 0.3087], ["Si", 0.7532, 0.9987, 0.3101], ["Si", 0.4998, 0.7502, 0.3089], ["Si", 0.7567, 0.5018, 0.3103], ["Si", 0.125, 0.125, 0.2709], ["Si", 0.375, 0.375, 0.2709], ["Si", 0.125, 0.625, 0.2709], ["Si", 0.375, 0.875, 0.2709], ["Si", 0.625, 0.125, 0.2709], ["Si", 0.875, 0.375, 0.2709], ["Si", 0.625, 0.625, 0.2709], ["Si", 0.875, 0.875, 0.2709], ["Si", 0.0, 0.0, 0.2322], ["Si", 0.25, 0.25, 0.2322], ["Si", 0.0, 0.5, 0.2322], ["Si", 0.25, 0.75, 0.2322], ["Si", 0.5, 0.0, 0.2322], ["Si", 0.75, 0.25, 0.2322], ["Si", 0.5, 0.5, 0.2322], ["Si", 0.75, 0.75, 0.2322], ["Si", 0.125, 0.375, 0.1935], ["Si", 0.375, 0.125, 0.1935], ["Si", 0.125, 0.875, 0.1935], ["Si", 0.375, 0.625, 0.1935], ["Si", 0.625, 0.375, 0.1935], ["Si", 0.875, 0.125, 0.1935], ["Si", 0.625, 0.875, 0.1935], ["Si", 0.875, 0.625, 0.1935], ["Si", 0.0, 0.25, 0.1548], ["Si", 0.25, 0.0, 0.1548], ["Si", 0.0, 0.75, 0.1548], ["Si", 0.25, 0.5, 0.1548], ["Si", 0.5, 0.25, 0.1548], ["Si", 0.75, 0.0, 0.1548], ["Si", 0.5, 0.75, 0.1548], ["Si", 0.75, 0.5, 0.1548], ["Si", 0.125, 0.125, 0.1161], ["Si", 0.375, 0.375, 0.1161], ["Si", 0.125, 0.625, 0.1161], ["Si", 0.375, 0.875, 0.1161], ["Si", 0.625, 0.125, 0.1161], ["Si", 0.875, 0.375, 0.1161], ["Si", 0.625, 0.625, 0.1161], ["Si", 0.875, 0.875, 0.1161], ["Si", 0.0, 0.0027, 0.0759], ["Si", 0.2481, 0.2479, 0.077], ["Si", 0.9987, 0.5004, 0.0776], ["Si", 0.2473, 0.752, 0.077], ["Si", 0.4983, 0.0003, 0.0799], ["Si", 0.7465, 0.2548, 0.0776], ["Si", 0.5018, 0.4994, 0.0771], ["Si", 0.7496, 0.7502, 0.0777], ["Si", 0.1158, 0.3662, 0.0387], ["Si", 0.3776, 0.1218, 0.0402], ["Si", 0.1244, 0.8788, 0.0357], ["Si", 0.3781, 0.6259, 0.0399], ["Si", 0.6249, 0.3792, 0.0363], ["Si", 0.8704, 0.1306, 0.0394], ["Si", 0.62, 0.8756, 0.0421], ["Si", 0.8745, 0.6287, 0.0384], ["Si", 0.9622, 0.2757, 0.9985], ["Si", 0.2819, 0.9758, 0.0008], ["Si", 0.023, 0.7254, 0.9992], ["Si", 0.229, 0.5144, 0.0073], ["Si", 0.5231, 0.2224, 0.0024], ["Si", 0.7265, 0.0171, 0.0055], ["Si", 0.4842, 0.77, 0.0021], ["Si", 0.7683, 0.4923, 0.9991], ["B", 0.6442, 0.849, 0.7077], ["O", 0.9286, 0.6097, 0.5823], ["O", 0.4652, 0.4369, 0.4188], ["B", 0.1994, 0.4294, 0.609], ["O", 0.3348, 0.3774, 0.6901], ["O", 0.2171, 0.5455, 0.6278], ["O", 0.2754, 0.4046, 0.5802], ["B", 0.6782, 0.6011, 0.5677], ["O", 0.7072, 0.5936, 0.7631], ["O", 0.868, 0.3868, 0.9854], ["O", 0.5867, 0.9205, 0.6815], ["B", 0.4553, 0.1154, 0.5243], ["O", 0.3363, 0.6287, 0.7982], ["Hf", 0.3411, 0.7078, 0.7295], ["O", 0.7961, 0.152, 0.6261], ["B", 0.6689, 0.6807, 0.9502], ["O", 0.6534, 0.9977, 0.8856], ["B", 0.0377, 0.6623, 0.923], ["B", 0.8478, 0.3673, 0.701], ["O", 0.5562, 0.6112, 0.561], ["B", 0.0639, 0.2838, 0.7055], ["B", 0.2234, 0.6353, 0.8176], ["O", 0.5546, 0.9676, 0.801], ["B", 0.2386, 0.4388, 0.7069], ["B", 0.8802, 0.5195, 0.558], ["Hf", 0.2921, 0.3488, 0.5268], ["O", 0.3517, 0.6617, 0.55], ["Hf", 0.7921, 0.9266, 0.9148], ["O", 0.5546, 0.7098, 0.966], ["O", 0.3403, 0.8778, 0.5573], ["O", 0.881, 0.8803, 0.4776], ["O", 0.7227, 0.7582, 0.6981], ["O", 0.2491, 0.0245, 0.6002], ["B", 0.7545, 0.2733, 0.6276], ["O", 0.996, 0.1416, 0.4975], ["O", 0.0556, 0.9223, 0.5797], ["Hf", 0.9809, 0.2887, 0.5846], ["O", 0.7205, 0.7536, 0.9241], ["B", 0.3555, 0.9023, 0.436], ["O", 0.1298, 0.6225, 0.9999], ["O", 0.7219, 0.5698, 0.962], ["B", 0.8901, 0.1874, 0.5147], ["B", 0.4421, 0.1983, 0.9301], ["O", 0.9293, 0.7114, 0.8245], ["O", 0.6277, 0.8773, 0.7455], ["O", 0.6119, 0.1217, 0.3917], ["O", 0.5477, 0.1675, 0.9115], ["B", 0.3879, 0.793, 0.6408], ["B", 0.2053, 0.6645, 0.6268], ["O", 0.7607, 0.2695, 0.4277], ["O", 0.1728, 0.7906, 0.7312], ["O", 0.9835, 0.6586, 0.8877], ["B", 0.2903, 0.4914, 0.8639], ["O", 0.097, 0.904, 0.4702], ["B", 0.5646, 0.0818, 0.8836], ["O", 0.4067, 0.2179, 0.5091], ["O", 0.4097, 0.0854, 0.5609], ["O", 0.6419, 0.9966, 0.6205], ["B", 0.9999, 0.7256, 0.6564], ["O", 0.1674, 0.4032, 0.4895], ["O", 0.7297, 0.3248, 0.7041], ["B", 0.571, 0.9276, 0.6431], ["B", 0.9347, 0.7448, 0.8644], ["O", 0.94, 0.2817, 0.6995], ["O", 0.6399, 0.2947, 0.6433], ["O", 0.6186, 0.6193, 0.4009], ["B", 0.3475, 0.4013, 0.4253], ["O", 0.8678, 0.4912, 0.7025], ["B", 0.0613, 0.7501, 0.7287], ["B", 0.5331, 0.9148, 0.767], ["B", 0.98, 0.9206, 0.4571], ["O", 0.5084, 0.6517, 0.7416], ["O", 0.8974, 0.8557, 0.8732], ["O", 0.4814, 0.0884, 0.8532], ["O", 0.8053, 0.2469, 0.4933], ["O", 0.1207, 0.1723, 0.7098], ["O", 0.4522, 0.2632, 0.9633], ["O", 0.044, 0.4684, 0.4354], ["O", 0.1127, 0.7344, 0.6404], ["O", 0.3106, 0.2809, 0.4205], ["O", 0.1342, 0.1239, 0.4002], ["B", 0.2263, 0.1095, 0.9304], ["O", 0.9951, 0.7359, 0.9521], ["B", 0.3275, 0.9953, 0.7676], ["O", 0.0119, 0.215, 0.9595], ["O", 0.7579, 0.5291, 0.5474], ["O", 0.1294, 0.2257, 0.546], ["O", 0.8908, 0.7169, 0.6392], ["O", 0.4238, 0.4778, 0.5229], ["O", 0.3442, 0.1732, 0.7159], ["B", 0.3369, 0.7632, 0.5698], ["O", 0.392, 0.4674, 0.8418], ["O", 0.845, 0.9583, 0.6019], ["O", 0.1194, 0.1209, 0.9106], ["B", 0.7691, 0.8521, 0.4612], ["O", 0.2268, 0.0383, 0.9625], ["O", 0.1393, 0.5897, 0.9259], ["O", 0.1893, 0.0523, 0.5116], ["O", 0.5333, 0.5262, 0.7961], ["O", 0.2277, 0.0278, 0.7466], ["O", 0.2604, 0.5529, 0.7206], ["O", 0.9064, 0.074, 0.9175], ["O", 0.0334, 0.0907, 0.6109], ["Hf", 0.8256, 0.6445, 0.7263], ["O", 0.9582, 0.9723, 0.4225], ["B", 0.1538, 0.4517, 0.4543], ["O", 0.4711, 0.8717, 0.6263], ["O", 0.6892, 0.0966, 0.4623], ["B", 0.3989, 0.2755, 0.7006], ["B", 0.9614, 0.9909, 0.5957], ["B", 0.7503, 0.2059, 0.461], ["B", 0.6307, 0.0119, 0.4841], ["B", 0.1964, 0.9659, 0.4828], ["O", 0.3002, 0.8039, 0.4198], ["O", 0.5226, 0.273, 0.6995], ["B", 0.2268, 0.503, 0.9307], ["O", 0.2678, 0.4642, 0.9647], ["O", 0.9541, 0.4254, 0.5492], ["O", 0.7859, 0.9407, 0.9713], ["O", 0.3307, 0.1615, 0.9163], ["O", 0.4079, 0.8995, 0.7544], ["B", 0.1287, 0.0146, 0.596], ["O", 0.7675, 0.7816, 0.4294], ["B", 0.8476, 0.6671, 0.6055], ["O", 0.108, 0.3573, 0.6213], ["O", 0.1252, 0.6507, 0.3964], ["O", 0.5436, 0.0395, 0.5105], ["O", 0.3066, 0.744, 0.6119], ["B", 0.6299, 0.3002, 0.6818], ["O", 0.3711, 0.7542, 0.676], ["O", 0.6632, 0.891, 0.4789], ["O", 0.1227, 0.3933, 0.7115], ["O", 0.1415, 0.717, 0.8035], ["B", 0.4658, 0.0357, 0.8198], ["O", 0.9814, 0.7135, 0.7593], ["O", 0.8792, 0.1725, 0.5528], ["B", 0.1024, 0.1403, 0.5182], ["O", 0.6259, 0.1194, 0.9901], ["B", 0.2291, 0.1292, 0.7235], ["O", 0.2628, 0.4862, 0.4359], ["B", 0.5826, 0.5919, 0.7664], ["B", 0.0169, 0.7139, 0.7992], ["B", 0.3358, 0.9958, 0.5721], ["O", 0.989, 0.7343, 0.6962], ["B", 0.0066, 0.1329, 0.9291], ["O", 0.1993, 0.5641, 0.8478], ["B", 0.4481, 0.5772, 0.5433], ["O", 0.3548, 0.0522, 0.8005], ["B", 0.4217, 0.5389, 0.8118], ["O", 0.7242, 0.669, 0.5986], ["O", 0.3126, 0.9481, 0.4699], ["B", 0.7584, 0.0386, 0.6166], ["O", 0.2868, 0.4516, 0.8996], ["O", 0.8336, 0.358, 0.6159], ["O", 0.455, 0.961, 0.4211], ["O", 0.3814, 0.8705, 0.9868]]}, "definitions": "The barrier for holes is the channel's valence edge less the insulator's, and that for electrons is the insulator's conduction edge less the channel's. By our own rule, the glass's valence edge passes over one filled level for every 20 anions, which in oxides usually puts it 0.2 to 0.7 eV under the highest, and with nitrogen can put it further. Its conduction edge passes over up to as many empty levels that are spread over fewer than ten atoms.", "run_times": ["r²SCAN and HSE06 on the channel's crystal in our DFT code (8 atoms): 26 s on 16 vCPUs (Intel Xeon).", "melt, quench and vibrations of the glass with PET-MAD, 6 runs (125 atoms): 3,006 to 3,530 s each on 4 vCPUs (AMD EPYC, Intel Xeon).", "r²SCAN relaxation of the glass in our DFT code, 6 runs (125 atoms): 363 to 659 s each on 16 vCPUs (AMD EPYC).", "levels of the glass in our DFT code, once with HSE06 and twice with dielectric-dependent PBE0, 6 runs (125 atoms): 236 to 703 s each on 16 vCPUs (AMD EPYC, Intel Xeon).", "melt and quench of the insulator on the channel with PET-MAD, 10 runs (244 atoms): 592 to 1,449 s each on 16 vCPUs (AMD EPYC, Intel Xeon).", "r²SCAN relaxation of the stack in our DFT code, 10 runs (244 atoms): 160 to 281 s each on 16 vCPUs (AMD EPYC, Intel Xeon)."]}